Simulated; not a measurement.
{"formula": "LiBa2Fe2N3", "space_group": "C2/c", "property": "band gap and magnetic moments under pressure", "method": {"name": "r²SCAN, from cells of slightly less and more volume with the shape and atoms relaxed, at 0 K", "program": "dft", "known_error": "In our tests of r²SCAN on nine mostly stiff crystals without moments, the gap's dE/d ln V was on average 1.0 eV from the measured one and its dE/dP 7 meV per GPa, though a soft crystal's error per GPa can be many times that, and those tests say nothing of a magnet's slopes."}, "notes": ["The remaining notes are on the crystal's structure and ground state.", "r²SCAN can choose the wrong magnetic order, or give one to a crystal that really has none."], "caution": "Some of these results are doubtful; see the notes after them.", "structure": {"cell": {"a": 6.877, "b": 11.785, "c": 6.779, "beta": 92.52}, "sites": [["Li", "4e", 0, 0.187, 0.25], ["Ba", "8f", 0.2461, 0.0689, 0.9018], ["Fe", "8f", 0.1347, 0.294, 0.6069], ["N", "4e", 0, 0.5991, 0.25], ["N", "8f", 0.1368, 0.1449, 0.5017]], "relaxed_in": "r²SCAN", "starting_structure": "a calculated one from the Materials Project"}, "values": {"gap_slope_with_pressure_meV_per_GPa": -11.9, "gap_slope_with_log_volume_eV": 0.81, "least_direct_gap_slope_with_log_volume_eV": 0.79, "log_moment_slope_with_log_volume": 0.66, "hydrostatic_bulk_modulus_GPa": 68.1}, "ground_state": {"method": "r²SCAN", "program": "dft", "energy_above_hull_meV_per_atom": 0, "band_gap_eV": 0.71, "magnetic_order": "antiferromagnetic"}, "notes_on_the_results": {"notes": ["With 2% less and more volume (steps of 0.02 in ln V), and the shape and atoms relaxed, in the same magnetic order, the pressure changes by +1.42 and −1.30 GPa, which is a bulk modulus of 68.1 GPa. Each 1% of volume changes a by 0.36%, b by 0.22% and c by 0.42%, and the angles too.", "The r²SCAN gap changes by −16 meV when squeezed and by +17 meV when stretched, so dE/d ln V is 0.81 eV and dE/dP is −11.9 meV per GPa.", "The least direct gap changes by −16 meV when squeezed and by +15 meV when stretched, so its dE/d ln V is 0.79 eV and its dE/dP is −11.6 meV per GPa.", "The integral of the spin density's size, which is 0.78 μB per atom, changes by −1.34% when squeezed and by +1.29% when stretched, so d ln m/d ln V is 0.66.", "A slope of under 1 eV in the volume is within the method's error, so even its sign is unsure.", "The remaining notes are on the crystal's structure and ground state.", "Without a U, the gap in r²SCAN of a compound with moments on an open d shell can be several times too narrow."]}, "run_times": {"this_property": ["r²SCAN relaxation in a fixed cell, 7 runs (16 atoms, 144 k-points, spin-polarised): from 32 s (1 step) to 68 s (4 steps) on 16 vCPUs (AMD EPYC), summing to 6.4 min.", "r²SCAN single point with band energies, 3 runs (16 atoms, 144 k-points, bands at 51 k-points, spin-polarised): 29 to 39 s each on 16 vCPUs (AMD EPYC), summing to 1.7 min.", "Together these used 2.2 vCPU-hours."]}}